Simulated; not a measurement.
{"series": "Capture at the (+2/+1) level of P_N in wurtzite GaN, alone and with a neighbouring defect", "what_changes": "the neighbour", "about": "These values are gathered from the members' own records, and the series may have further members that aren't given here. A pair of members is compared in the methods that have both. The methods disagree on it if two put it in opposite orders, each by more than any stated margin, and it's otherwise too close to tell if one is within that margin. Signs are counted likewise. A percentage is null where the mean size is within the margin. Agreement between methods doesn't show that they're right.", "quantities": [{"quantity": "the level above the valence band, in eV", "methods_and_checks": ["DFT, in supercells of 120 to 224 sites, with the screened hybrid HSE06, r²SCAN with 1/ε∞ of exact exchange (DD-r²SCAN), the middle-range hybrid HISS and plain r²SCAN. Each has its own band edges and its own curves, along the line between the two charges' minima. A small v is a vacancy. HSE06's levels passed their lab check, missing 55 measured ones, mostly in Si, Ge and GaN, by 0.13 eV on average (10% of the gap), while HISS's and r²SCAN's failed it. HSE06's differences within a host missed by 0.14 eV, nearly their own mean size, its only three in oxides were about 0.4 eV too shallow, and no gate oxide or silicon nitride was checked."], "members": [{"member": "P_N–v_N", "note": "+2 is never the stable charge. It's outside the gap in r²SCAN.", "DD-r²SCAN": 0.67}, {"member": "Be_Ga–P_N", "note": "+2 is never the stable charge. It's outside the gap in r²SCAN.", "HSE06": 0.28, "DD-r²SCAN": 0.52, "HISS": 0.63, "r²SCAN": -0.19}, {"member": "B_Ga–P_N", "note": "+2 is never the stable charge. +1 is never the stable charge. Its own record has further notes. It's outside the gap in r²SCAN.", "DD-r²SCAN": 0.73, "HISS": 1.01, "r²SCAN": -0.16}, {"member": "F_N–P_N", "note": "+1 is never the stable charge. Its own record has further notes.", "HSE06": 2.52, "DD-r²SCAN": 2.72, "HISS": 3.0, "r²SCAN": 1.91}, {"member": "Mg_Ga–P_N", "note": "+2 is never the stable charge. +1 is never the stable charge. Its own record has further notes. It's outside the gap in r²SCAN.", "HISS": 0.92}, {"member": "P_N–P_N", "note": "+1 is never the stable charge.", "HSE06": 0.86, "DD-r²SCAN": 0.96, "HISS": 1.14}, {"member": "Mn_Ga–P_N", "DD-r²SCAN": 0.57, "HISS": 0.44, "r²SCAN": 0.38}, {"member": "P_N–Ga_i", "note": "+2 is never the stable charge.", "HSE06": 1.87, "DD-r²SCAN": 2.1, "HISS": 2.21}, {"member": "As_N–P_N", "HSE06": 0.99, "DD-r²SCAN": 1.08, "HISS": 1.25, "r²SCAN": 0.35}, {"member": "Cd_Ga–P_N", "note": "+2 is never the stable charge. +1 is never the stable charge. Its own record has further notes. It's outside the gap in r²SCAN. The search for starts, in HSE06 or r²SCAN, met a state well under its own lowest Cd_Ga–P_N(+2), at this charge or another, in which the host had rearranged further or another defect had formed. That state wasn't taken as a start.", "HSE06": 0.04, "HISS": 0.28}, {"member": "In_Ga–P_N", "note": "Its own record has further notes. It's outside the gap in r²SCAN.", "HSE06": 0.14, "r²SCAN": -0.67}]}, {"quantity": "the mean of the two charges' relaxation energies, in eV", "methods_and_checks": ["DFT, in supercells of 120 to 224 sites, with the screened hybrid HSE06, r²SCAN with 1/ε∞ of exact exchange (DD-r²SCAN), the middle-range hybrid HISS and plain r²SCAN. Each has its own band edges and its own curves, along the line between the two charges' minima. A small v is a vacancy. These missed their lab check: 20 in HSE06, mostly in GaN, were too large by 0.17 eV on average (53% of their mean), as an offset and not a factor, though changes within a host were good to 28%."], "members": [{"member": "P_N–v_N", "note": "+2 is never the stable charge. r²SCAN's rests on an extended curve.", "HSE06": 0.77, "DD-r²SCAN": 0.8, "HISS": 0.89, "r²SCAN": 0.65}, {"member": "Be_Ga–P_N", "note": "+2 is never the stable charge. r²SCAN's rests on an extended curve.", "DD-r²SCAN": 0.72, "HISS": 0.81}, {"member": "B_Ga–P_N", "note": "+2 is never the stable charge. +1 is never the stable charge. Its own record has further notes. r²SCAN's rests on an extended curve.", "HSE06": 1.57, "DD-r²SCAN": 1.61, "HISS": 1.85}, {"member": "F_N–P_N", "note": "+1 is never the stable charge. Its own record has further notes. HSE06's, DD-r²SCAN's, HISS's and r²SCAN's rest on an extended curve."}, {"member": "Mg_Ga–P_N", "note": "+2 is never the stable charge. +1 is never the stable charge. Its own record has further notes. HSE06's, DD-r²SCAN's and r²SCAN's rest on an extended curve.", "HSE06": 1.71, "DD-r²SCAN": 1.74, "HISS": 2.04}, {"member": "P_N–P_N", "note": "+1 is never the stable charge. r²SCAN's rests on an extended curve.", "HSE06": 1.17, "DD-r²SCAN": 1.19, "HISS": 1.35, "r²SCAN": 0.99}, {"member": "Mn_Ga–P_N", "HSE06": 0.65, "DD-r²SCAN": 0.63}, {"member": "P_N–Ga_i", "note": "+2 is never the stable charge.", "HSE06": 0.87, "DD-r²SCAN": 0.88, "HISS": 0.95, "r²SCAN": 0.79}, {"member": "As_N–P_N", "HSE06": 1.02, "DD-r²SCAN": 1.04, "HISS": 1.17}, {"member": "Cd_Ga–P_N", "note": "+2 is never the stable charge. +1 is never the stable charge. Its own record has further notes. r²SCAN's rests on an extended curve.", "HSE06": 0.51, "DD-r²SCAN": 0.54, "r²SCAN": 0.3}, {"member": "In_Ga–P_N", "note": "Its own record has further notes. HSE06's, DD-r²SCAN's and r²SCAN's rest on an extended curve.", "HSE06": 1.64, "DD-r²SCAN": 1.68, "HISS": 1.95}]}, {"quantity": "the classical barrier to capturing an electron, in eV, where the level is in the gap and the curves give one under 2.5", "methods_and_checks": ["DFT, in supercells of 120 to 224 sites, with the screened hybrid HSE06, r²SCAN with 1/ε∞ of exact exchange (DD-r²SCAN), the middle-range hybrid HISS and plain r²SCAN. Each has its own band edges and its own curves, along the line between the two charges' minima. A small v is a vacancy. These missed their lab check: half of 16 in HSE06 were 0.12 to 2.3 eV where the measured activation energy is under 0.09, so a high one doesn't show that the real capture is slow."], "members": [{"member": "P_N–v_N", "note": "+2 is never the stable charge."}, {"member": "Be_Ga–P_N", "note": "+2 is never the stable charge."}, {"member": "B_Ga–P_N", "note": "+2 is never the stable charge. +1 is never the stable charge. Its own record has further notes."}, {"member": "F_N–P_N", "note": "+1 is never the stable charge. Its own record has further notes. HSE06's, DD-r²SCAN's, HISS's and r²SCAN's rest on an extended curve.", "HSE06": 0.07, "DD-r²SCAN": 0.03, "HISS": 0.03}, {"member": "Mg_Ga–P_N", "note": "+2 is never the stable charge. +1 is never the stable charge. Its own record has further notes. HSE06's rests on an extended curve."}, {"member": "P_N–P_N", "note": "+1 is never the stable charge."}, {"member": "Mn_Ga–P_N", "note": "HSE06's, DD-r²SCAN's and r²SCAN's rest on an extended curve."}, {"member": "P_N–Ga_i", "note": "+2 is never the stable charge.", "r²SCAN": 0.04}, {"member": "As_N–P_N"}, {"member": "Cd_Ga–P_N", "note": "+2 is never the stable charge. +1 is never the stable charge. Its own record has further notes. HSE06's is over 2.5."}, {"member": "In_Ga–P_N", "note": "Its own record has further notes. HSE06's is 0.2 to 0.4, by where the extension begins."}]}, {"quantity": "the classical barrier to capturing a hole, in eV, where the level is in the gap and the curves give one under 2.5", "methods_and_checks": ["DFT, in supercells of 120 to 224 sites, with the screened hybrid HSE06, r²SCAN with 1/ε∞ of exact exchange (DD-r²SCAN), the middle-range hybrid HISS and plain r²SCAN. Each has its own band edges and its own curves, along the line between the two charges' minima. A small v is a vacancy. These missed their lab check: half of 16 in HSE06 were 0.12 to 2.3 eV where the measured activation energy is under 0.09, so a high one doesn't show that the real capture is slow."], "members": [{"member": "P_N–v_N", "note": "+2 is never the stable charge.", "HSE06": 0.04, "DD-r²SCAN": 0.0, "HISS": 0.0}, {"member": "Be_Ga–P_N", "note": "+2 is never the stable charge.", "HSE06": 0.06, "DD-r²SCAN": 0.01, "HISS": 0.01}, {"member": "B_Ga–P_N", "note": "+2 is never the stable charge. +1 is never the stable charge. Its own record has further notes."}, {"member": "F_N–P_N", "note": "+1 is never the stable charge. Its own record has further notes.", "r²SCAN": 0.09}, {"member": "Mg_Ga–P_N", "note": "+2 is never the stable charge. +1 is never the stable charge. Its own record has further notes. DD-r²SCAN's rests on an extended curve."}, {"member": "P_N–P_N", "note": "+1 is never the stable charge.", "HSE06": 0.01, "DD-r²SCAN": 0.0, "HISS": 0.0}, {"member": "Mn_Ga–P_N", "HSE06": 0.01, "DD-r²SCAN": 0.0, "HISS": 0.01, "r²SCAN": 0.01}, {"member": "P_N–Ga_i", "note": "+2 is never the stable charge."}, {"member": "As_N–P_N", "HSE06": 0.0, "DD-r²SCAN": 0.02, "HISS": 0.02, "r²SCAN": 0.06}, {"member": "Cd_Ga–P_N", "note": "+2 is never the stable charge. +1 is never the stable charge. Its own record has further notes.", "DD-r²SCAN": 0.04, "HISS": 0.05}, {"member": "In_Ga–P_N", "note": "Its own record has further notes."}]}]}